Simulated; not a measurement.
{"formula": "GeS2", "space_group": "Fdd2", "property": "relaxed structure and ground state", "method": {"name": "r²SCAN-L", "program": "VASP 6.6.1", "in_general": "The crystal is relaxed with density functional theory in VASP, a plane-wave PAW code, using r²SCAN-L, a meta-GGA functional that takes the density's Laplacian in place of the orbitals' kinetic energy, with spin. DFT starts from a learned potential's guess (PET-MAD or PET-OMat) where that lies near the starting structure, and from the starting structure too where the guess goes far. A few collinear magnetic orders are tried wherever a moment survives, and the relaxation keeps the starting symmetry unless such an order lowers it. All this is at 0 K, for perfectly ordered crystals, without zero-point energy, spin–orbit coupling, a Hubbard U or long-range dispersion forces. VASP gives the energies, forces and stresses, and our own optimiser moves the atoms and the cell, with the stress corrected for the finite cutoff. With moments it converges badly in VASP at these settings. In our tests on 16 small magnets a tenth of its runs failed, and only four crystals had a result after four or more hours on 16 CPUs. Four elements that it doesn't take here converged in it to energies that seem too low by over 0.1 eV per atom, and a compound could do the same.", "caveats": ["In our tests this functional took one or more elements, which it isn't run on, to energies that seem too low by over 0.1 eV per atom. A compound could do the same."]}, "values": {"volume_Å3_per_atom": 26.5, "density_g_per_cm3": 2.86, "formation_energy_eV_per_atom": -0.383, "band_gap_eV": 2.53, "least_direct_gap_eV": 2.63, "magnetic_order": "none"}, "structure": {"cell": {"a": 11.699, "b": 22.674, "c": 7.193}, "sites": [["Ge", "8a", 0, 0, 0], ["Ge", "16b", 0.1221, 0.1127, 0.2585], ["S", "16b", 0.0482, 0.4262, 0.3091], ["S", "16b", 0.0642, 0.3716, 0.7998], ["S", "16b", 0.0907, 0.2721, 0.4069]], "relaxed_in": "r²SCAN-L", "starting_structure": "a calculated one from the Materials Project", "before_relaxation": {"space_group": "Fdd2", "cell": {"a": 11.668, "b": 22.674, "c": 7.262}, "sites": [["Ge", "8a", 0, 0, 0], ["Ge", "16b", 0.1211, 0.1128, 0.2565], ["S", "16b", 0.0483, 0.4265, 0.3112], ["S", "16b", 0.0655, 0.3714, 0.795], ["S", "16b", 0.0912, 0.2724, 0.4061]]}}, "notes_on_the_results": {"notes": ["Relaxed GeS₂: space group Fdd2, 18 atoms in the primitive cell, 26.50 Å³ per atom, 2.86 g/cm³", "Neighbours: Ge1 has 4 S at 2.24 Å [GeS₄ tetrahedron, angles 104 to 119°]. Ge2 has 4 S (1 at 2.22, 2 at 2.23 and 1 at 2.24 Å) [GeS₄ tetrahedron, angles 101 to 114°]. S1 has 2 Ge at 2.24 Å (101° apart). S2 has 2 Ge at 2.23 Å (102° apart). S3 has 2 Ge at 2.22 and 2.24 Å (102° apart). The shortest Ge–Ge distance is 3.45 Å.", "Formation energy: −0.383 eV per atom, from Ge (space group Fd-3m) and orthorhombic S₈ (space group Fddd).", "Magnetism: no moments survive from a start with parallel spins.", "Band gap (r²SCAN-L): 2.53 eV, indirect, from a point near k = (1, 1, 0.22) to a point near k = (0, 0.45, 0.14). The least direct gap is 2.63 eV, at a point near k = (0.07, 0.36, 0.16). Here k is in the reciprocal axes of the conventional cell."]}, "run_times": {"this_calculation": ["The learned potential PET-MAD, first guess at the structure, which DFT may not use (18 atoms): 12 s on 4 vCPUs (AMD EPYC).", "VASP, r²SCAN-L single point (18 atoms, 15 k-points, spin-polarised, light settings): 8.9 min on 4 vCPUs (AMD EPYC).", "VASP, r²SCAN-L single point (18 atoms, 48 k-points): 9.5 min on 16 vCPUs (AMD EPYC).", "The learned potential PET-OMat, finite-difference Hessian to precondition DFT's relaxation (18 atoms): 8 s on 4 vCPUs (AMD EPYC).", "VASP, r²SCAN-L relaxation (18 atoms, 15 k-points, 3 steps): 6.6 min on 16 vCPUs (AMD EPYC).", "VASP, r²SCAN-L single point with band energies (18 atoms, 20 k-points, bands at 163 k-points): 15 min on 16 vCPUs (AMD EPYC).", "Together these used 8.9 vCPU-hours."]}}